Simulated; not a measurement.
{"formula": "C8H6IN3", "space_group": "Pna2_1", "property": "relaxed structure and formation energy", "method": {"name": "r²SCAN+rVV10", "program": "dft", "known_error": "On molecular and organic crystals with hydrogen in our tests, none with a Hubbard U, it put 14 formation energies 0.1 eV per atom below their measured enthalpies, and made volumes 5% too small, on average. Its competing phases and elements may have used any of our builds. Put on one zero, their energies agreed within 0.13 meV per atom in nine of ten, but about one magnetic run in fifty ended in another state."}, "notes": ["The values with spin–orbit coupling rest on a further run, with no atom moved. All the others leave it out.", "The hull is built from a list of measured and predicted phases of these elements, in the same method. Most of those were relaxed by a learned potential and then loosely by DFT, which in a few left the potential's cell as it was.", "The formation energy leaves out zero-point energy, which matters with so much hydrogen.", "The cohesive energy is relative to free atoms, and not to free molecules.", "An organic compound can lie far above the hull and still keep, since its bonds change only over high barriers.", "The groups are judged by their atoms' distances, and leave out bonds to metals.", "A label such as C1 counts that element's sites, in the structure's order.", "The formation energy is relative to graphite, H₂ molecules, N₂ molecules and solid I₂.", "Our list of phases has no other structure of this formula, so none was compared.", "In a crystal of molecules, the gap in r²SCAN+rVV10 was typically 35 to 45% narrower than by G₀W₀ in our tests."], "structure": {"cell": {"a": 15.124, "b": 4.217, "c": 13.268}, "sites": [["C", "4a", 0.0158, 0.0836, 0], ["C", "4a", 0.0382, 0.1499, 0.1001], ["C", "4a", 0.1629, 0.4483, 0.4067], ["C", "4a", 0.1817, 0.4245, 0.509], ["C", "4a", 0.1962, 0.5834, 0.9713], ["C", "4a", 0.2139, 0.606, 0.8686], ["C", "4a", 0.2153, 0.2892, 0.3368], ["C", "4a", 0.2476, 0.7416, 0.0423], ["H", "4a", 0.0361, 0.0635, 0.4696], ["H", "4a", 0.1077, 0.5904, 0.3807], ["H", "4a", 0.1415, 0.549, 0.5639], ["H", "4a", 0.1731, 0.479, 0.8152], ["H", "4a", 0.2001, 0.3064, 0.2572], ["H", "4a", 0.2323, 0.7208, 0.1216], ["N", "4a", 0.0718, 0.2395, 0.9406], ["N", "4a", 0.1075, 0.3446, 0.1014], ["N", "4a", 0.1251, 0.391, 0.0042], ["I", "4a", 0.0205, 0.0145, 0.7305]], "relaxed_in": "r²SCAN+rVV10", "before_relaxation": {"source": "a measured one from the Crystallography Open Database", "space_group": "Pna2_1", "cell": {"a": 15.266, "b": 4.318, "c": 13.35}, "sites": [["C", "4a", 0.0168, 0.0869, 0], ["C", "4a", 0.0394, 0.149, 0.0996], ["C", "4a", 0.1658, 0.4355, 0.4063], ["C", "4a", 0.1842, 0.4133, 0.5084], ["C", "4a", 0.1956, 0.5773, 0.9713], ["C", "4a", 0.2131, 0.5998, 0.8691], ["C", "4a", 0.217, 0.2805, 0.3381], ["C", "4a", 0.2462, 0.7327, 0.0411], ["H", "4a", 0.03, 0.0423, 0.4785], ["H", "4a", 0.1179, 0.5577, 0.384], ["H", "4a", 0.1491, 0.5218, 0.5556], ["H", "4a", 0.1778, 0.4934, 0.8217], ["H", "4a", 0.2043, 0.2975, 0.2687], ["H", "4a", 0.2335, 0.7159, 0.1105], ["N", "4a", 0.0716, 0.2387, 0.9407], ["N", "4a", 0.1078, 0.3396, 0.1015], ["N", "4a", 0.1249, 0.385, 0.0034], ["I", "4a", 0.0191, 0.0137, 0.729]]}}, "values": {"formation_energy_eV_per_atom": 0.12, "energy_above_hull_meV_per_atom": 351, "cohesive_energy_eV_per_atom": 4.96, "band_gap_eV": 3.25, "gap_is_direct": true, "least_direct_gap_eV": 3.25, "density_g_per_cm3": 2.13, "volume_Å3_per_atom": 11.75, "magnetic_order": "none", "formation_energy_with_spin_orbit_eV_per_atom": 0.121, "band_gap_with_spin_orbit_eV": 3.24, "least_direct_gap_with_spin_orbit_eV": 3.24, "covalent_groups_of_non_metals_per_formula_unit": {"C8H6IN3": 1}, "dimensions_of_bonding": 0, "is_polar": true, "nearest_neighbours_Å": {"C–H": 1.08, "C–N": 1.33, "N–N": 1.33, "C–C": 1.39, "C–I": 2.06}, "neighbours": {"C1": "1 H at 1.08 Å, 1 N at 1.33 Å and 1 C at 1.40 Å (N–C–C 108°)", "C2": "1 N at 1.33 Å, 1 C at 1.40 Å (N–C–C 109°) and 1 I at 2.06 Å", "C3, C4, C6, C7 and C8": "1 H at 1.08 to 1.09 Å and 2 C at 1.39 Å (C–C–C 119 to 121°)", "C5": "2 C at 1.39 Å and 1 N at 1.41 Å", "H1, H2, H3, H4, H5 and H6": "1 C at 1.08 to 1.09 Å", "N1 and N2": "1 C at 1.33 Å and 1 N at 1.33 Å (C–N–N 104°)", "N3": "2 N at 1.33 Å and 1 C at 1.41 Å", "I": "1 C at 2.06 Å"}, "lowest_mixture_of_other_formulas": [{"formula": "C", "share_of_atoms": 0.389}, {"formula": "NH4I", "space_group": "P4/nmm", "share_of_atoms": 0.333, "formation_energy_eV_per_atom": -0.499, "structure_is_from": "the Materials Project"}, {"formula": "C3H6N6", "space_group": "P2_1/c", "share_of_atoms": 0.278, "formation_energy_eV_per_atom": -0.23}], "energy_above_that_mixture_meV_per_atom": 351}, "measured": ["Measured at 150 K: a = 15.266 Å, b = 4.318 Å and c = 13.350 Å (Chevallier et al., Organic & biomolecular chemistry, 2012; COD 7152394). The relaxed volume is 3.8% smaller. In the measured cell, the relaxed fractional coordinates put every atom but H within 0.08 Å of its measured place, and every H within 0.22 Å. A measured place of H is often rough, above all where it was found with X-rays, which hardly see H and put it too near the atom that it is bonded to."], "notes_on_the_results": {"notes": ["DFT reaches this structure both by itself and after a learned potential has taken the relaxation's first steps. No distortion of lower symmetry was looked for, except any that an order of spins or orbitals brings, so the crystal may be unstable against one.", "The strongest bonds, judged by their lengths, form separate C₈H₆N₃I groups, and the shortest contact between those is H–N at 2.50 Å. Between atoms other than H it is N–I at 3.04 Å.", "No moments survive from a start with parallel spins.", "The band gap is direct, at the zone-boundary point k = (0.5, 0.5, 0). Here k is in the reciprocal axes of the conventional cell."]}, "run_times": {"relaxation_and_ground_state": ["The learned potential PET-MAD, first guess at the structure, which DFT may not use (72 atoms): 35 s on 4 vCPUs (AMD EPYC).", "r²SCAN+rVV10 single point, 3 runs (72 atoms): from 9 s (8 k-points) to 18 s (12 k-points, spin-polarised) on 16 vCPUs (AMD EPYC), summing to 45 s.", "r²SCAN+rVV10 relaxation, 5 runs (72 atoms): from 23 s (12 k-points, 2 steps) to 54 s (12 k-points, 10 steps) on 16 vCPUs (Intel Xeon), summing to 2.8 min.", "r²SCAN+rVV10 single point with band energies, 3 runs (72 atoms, 12 k-points): from 11 s (bands at 4 k-points) to 15 s (bands at 25 k-points) on 16 vCPUs (AMD EPYC), summing to 37 s.", "r²SCAN+rVV10+SOC single point with band energies, 2 runs (72 atoms, 8 k-points, bands at 11 k-points): 51 to 79 s each on 16 vCPUs.", "Together these used 1.7 vCPU-hours."]}}